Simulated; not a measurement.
{"formula": "BaZnF4", "space_group": "Pnma", "property": "effective masses", "method": {"name": "r²SCAN without spin–orbit coupling or phonons, as the bare bands' conductivity masses, averaged over each edge's carriers at 300 K", "program": "The DFT code and BoltzTraP2 26.3.1", "known_error": "We have no test on bands as narrow as its holes', whose masses depend strongly on the functional, and whose real carriers often hop as small polarons, while in our tests the electrons' masses of 12 semiconductors were 8% off HSE06's."}, "notes": ["A carrier's mass is the harmonic mean over directions.", "The distance to the next band is the least at one k-point, among the states within 0.1 eV of the edge.", "Coordinates of k are in the reciprocal axes of the conventional cell.", "The remaining notes are on the crystal's structure and ground state.", "The gap of a halide in r²SCAN is typically 25 to 35% too narrow, by our tests."], "caution": "The crystal's structure or ground state is in some doubt; see the notes after the results.", "structure": {"cell": {"a": 5.763, "b": 4.24, "c": 14.493}, "sites": [["Ba", "4c", 0.2494, 0.25, 0.1029], ["Zn", "4c", 0.2823, 0.25, 0.8393], ["F", "4c", 0.0167, 0.25, 0.9267], ["F", "4c", 0.1054, 0.25, 0.7245], ["F", "4c", 0.2132, 0.25, 0.3306], ["F", "4c", 0.4928, 0.25, 0.9455]], "relaxed_in": "r²SCAN", "starting_structure": "a calculated one from the Open Quantum Materials Database"}, "values": {"electron_mass_mₑ": 0.54, "electron_masses_by_direction_mₑ": {"along a": 0.51, "along b": 0.53, "along c": 0.57}, "electron_density_of_states_mass_mₑ": 0.53, "effective_density_of_conduction_states_at_300_K_per_cm3": 9.7e+18, "conduction_bottom_at": "Γ", "distance_to_the_next_conduction_band_eV": 0.47, "hole_mass_mₑ": 5.6, "hole_masses_by_direction_mₑ": {"along a": 3.2, "along b": 4.9, "along c": 35}, "hole_density_of_states_mass_mₑ": 8.2, "effective_density_of_valence_states_at_300_K_per_cm3": 5.9e+20, "valence_top_at": "near k = (0, 0.48, 0)", "distance_to_the_next_valence_band_eV": 0.0}, "ground_state": {"method": "r²SCAN", "program": "dft", "energy_above_hull_meV_per_atom": 8, "magnetic_order": "none"}, "notes_on_the_results": {"notes": ["The remaining notes are on the crystal's structure and ground state.", "The crystal's relaxation began in space group P2_1/c with 24 atoms in the primitive cell, and ended within 0.03 Å of the higher symmetry of space group Pnma.", "Another structure of this formula, a measured one (COD 2104455) in space group Cmc2_1, lies 6 meV per atom below the crystal."]}, "run_times": {"this_property": ["r²SCAN single point with band energies, 6 runs (24 atoms, 24 k-points): from 13 s (bands at 36 k-points) to 43 s (bands at 320 k-points) on 16 vCPUs (Intel Xeon), summing to 2.7 min.", "r²SCAN single point with band energies (24 atoms, 24 k-points, bands at 1 k-point): 20 s on 4 vCPUs (Intel Xeon).", "BoltzTraP2, band interpolation and Boltzmann transport (24 atoms, 6 bands, 477 irreducible k-points): 17 s on 4 vCPUs (AMD EPYC).", "Together these used 45 vCPU-minutes."]}}